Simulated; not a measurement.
{"formula": "AmVSiO5", "space_group": "P-1", "property": "magnetic ground state among collinear orders", "method": {"name": "r²SCAN+U (U = 1 eV on V)", "program": "dft", "known_error": "On oxides and halides with a U in our tests, it told rightly whether a magnet has a net moment or is an antiferromagnet in 158 of 184, missed measured ordered moments by 0.3 μB on average, and gave an order to 10 of 11 that really have none."}, "notes": ["The moments are spins alone, and a site's is that within a sphere whose radius is about 0.4 of its atom's shortest bond.", "A label such as V1 counts that element's sites, in the structure's order.", "The values with spin–orbit coupling rest on a further run, with no atom moved and the spins started along c. All the others leave it out.", "Nearly all the compounds of Am from which the hull is built are copies of like elements' compounds, so a missing competing phase is likelier than usual.", "A partly filled 5f shell has several states in r²SCAN, and a calculation can end in one that is up to 0.1 eV per atom above the lowest, with another gap and another ranking of the magnetic orders. In our tests against measurement, r²SCAN bound trivalent americium too weakly, by about 0.8 eV for each Am atom, and tetravalent by 0.4. So it can make americium divalent where it really isn't.", "The moments on americium are the spins alone, without the orbital moment. In trivalent americium, the usual kind, the orbital moment cancels the spin, so americium may really have no moment.", "r²SCAN puts the filled 5f levels of americium too high and the empty ones too low, so the real gap may be much wider than r²SCAN's, as it was by 1.5 to 2 eV in our tests of three dioxides."], "caution": "Some of these results are doubtful; see the notes after them.", "values": {"magnetic_order": "antiferromagnetic", "kind_of_order_is_decided_in_this_method": true, "net_moment_μB_per_formula_unit": 0.0, "site_moments_μB": {"Am": [5.43, -5.43], "V1": [1.4, -1.4], "V2": [1.42, -1.42], "O1": [0.09, -0.09]}, "with_spin_orbit": {"sizes_of_spin_moments_μB": {"Am": 5.21, "V": 1.43}}, "without_it_on_the_same_k_points": {"sizes_of_spin_moments_μB": {"Am": 5.43, "V": 1.41}}, "list_of_orders": [{"order": "the ground state's order (spins opposed in none of the Am–V1 pairs at 3.38 Å, half of the Am–V2 pairs at 3.41 Å, none of the V1–V2 pairs at 3.50 Å and all of the Am–V1 pairs at 3.52 Å)", "energy_meV_per_magnetic_atom": -5.2}, {"order": "spins opposed in none of the Am–V1 pairs at 3.38 Å, none of the Am–V2 pairs at 3.41 Å, none of the V1–V2 pairs at 3.50 Å and all of the Am–V1 pairs at 3.52 Å", "energy_meV_per_magnetic_atom": -4.3}, {"order": "spins opposed in none of the Am–V1 pairs at 3.38 Å, half of the Am–V2 pairs at 3.41 Å, none of the V1–V2 pairs at 3.50 Å and none of the Am–V1 pairs at 3.52 Å", "energy_meV_per_magnetic_atom": -0.9}, {"order": "parallel spins", "energy_meV_per_magnetic_atom": 0}, {"order": "spins opposed in all of the Am–V1 pairs at 3.38 Å, none of the Am–V2 pairs at 3.41 Å, all of the V1–V2 pairs at 3.50 Å and all of the Am–V1 pairs at 3.52 Å", "energy_meV_per_magnetic_atom": 43}, {"order": "Am opposed to V (spins opposed in all of the Am–V1 pairs at 3.38 Å, all of the Am–V2 pairs at 3.41 Å, none of the V1–V2 pairs at 3.50 Å and all of the Am–V1 pairs at 3.52 Å)", "energy_meV_per_magnetic_atom": 60}]}, "structure": {"cell": {"a": 5.521, "b": 5.597, "c": 6.996, "alpha": 105.05, "beta": 101.88, "gamma": 106.81}, "sites": [["Am", "2i", 0.3408, 0.6877, 0.2349], ["V", "1a", 0, 0, 0], ["V", "1b", 0, 0, 0.5], ["Si", "2i", 0.3143, 0.673, 0.7429], ["O", "2i", 0.0649, 0.9123, 0.2406], ["O", "2i", 0.0925, 0.6687, 0.8655], ["O", "2i", 0.2684, 0.3757, 0.5934], ["O", "2i", 0.3112, 0.8668, 0.6033], ["O", "2i", 0.3987, 0.2393, 0.081]], "relaxed_in": "r²SCAN+U (U = 1 eV on V)", "starting_structure": "a guess, made by putting other elements into another crystal's structure, with its cell estimated from like compounds, by learned potentials and a fit to DFT's volumes"}, "ground_state": {"method": "r²SCAN+U", "program": "dft", "energy_above_hull_meV_per_atom": 0}, "notes_on_the_results": {"notes": ["By their coarse meshes of k-points, the list's energies can be several meV off.", "The crystal's relaxation began in space group C2/c with 16 atoms in the primitive cell, and didn't keep that symmetry.", "Spins are parallel out to 3.38 Å, and opposed in half of the Am–V2 pairs at 3.41 Å and in none of the V1–V2 pairs at 3.50 Å. The spins form alternating (110) layers, 3.1 Å apart.", "This is the lowest state found from 19 collinear starts. The list's distances and energies, per Am or V atom, are from rougher runs with fewer k-points, on the structure relaxed from parallel spins. With the two compared states relaxed and with the full k-points, this state lies 5.6 meV per Am or V atom below parallel spins. The list leaves out further states, from +19.6 up. In the list, the state at +60 is a metal.", "The electrons with a U may settle in several states, and this is the lowest that a search found in this cell."]}}